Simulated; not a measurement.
{"formula": "V6CrMn2", "space_group": "C2/m", "property": "Bader charges", "method": {"name": "r²SCAN, with Bader's analysis of the density", "program": "our DFT code", "known_error": "In our tests on over 100 crystals, our DFT code's and VASP's mean charges of an element differed by 0.01 e in the median, and by about 0.3 e at most, in perchlorates, where our DFT code's match a calculation with all the electrons."}, "notes": ["Sites are numbered by element in the order of the structure's list, and are given only where an element's atoms differ by 0.05 e or more.", "A Bader charge is not an oxidation state: in a salt it's usually smaller, and in an alloy it also counts how the atoms share the space.", "Our own script averages the atoms' charges, and gives any maximum of the density on a bond between two like atoms of a non-metal or metalloid to those atoms.", "Electrons between the atoms, as in an electride, count as an atom's unless the density has a maximum there.", "The remaining notes are on the crystal's structure and ground state.", "r²SCAN puts the magnetic metals Cr, Fe and Co too low in energy beside many of their compounds, so one that has been made can seem unstable, most of all where that element is among its competing phases.", "r²SCAN can give a metal moments that are too large, or that the real one lacks, and can choose the wrong order."], "structure": {"cell": {"a": 9.29, "b": 2.929, "c": 8.901, "beta": 107.3}, "sites": [["V", "4i", 0.0016, 0, 0.3332], ["V", "4i", 0.3327, 0, 0.4431], ["V", "4i", 0.3332, 0, 0.1114], ["Cr", "2a", 0, 0, 0], ["Mn", "4i", 0.3338, 0, 0.78]], "relaxed_in": "r²SCAN", "starting_structure": "a calculated one from the Alexandria database"}, "values": {"mean_charges_e": {"V": 0.26, "Cr": -0.16, "Mn": -0.71}, "charges_of_unlike_sites_e": {"V1": 0.23, "V2": 0.2, "V3": 0.37}, "mean_basin_volumes_Å3": {"V": 12.1, "Cr": 13.3, "Mn": 14.7}}, "ground_state": {"method": "r²SCAN", "program": "our DFT code", "energy_above_hull_meV_per_atom": 46, "magnetic_order": "antiferromagnetic"}, "run_times": {"this_property": ["Our DFT code, r²SCAN single point with Bader charges (18 atoms, 480 k-points, spin-polarised): 2.0 min on 16 vCPUs (AMD EPYC)."]}}